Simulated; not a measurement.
{"formula": "Y2VO5", "space_group": "C2/c", "property": "core-level binding energy in X-ray photoemission", "of": {"line": "Y 3d5/2"}, "method": {"name": "HSE06 without the valence electrons' spin–orbit coupling, with a core electron taken out of one atom in a supercell of 96 atoms, and the valence electrons relaxed (ΔSCF)", "program": "dft", "known_error": "In our tests without moments, this calculation in HSE06 put 15 measured lines of elements past Ti too low by 0.4 to 2.8 eV, so only differences between one element's crystals should be set against measurements."}, "notes": ["The spins were started in the crystal's ferromagnetic order, but without its U.", "Counted from the valence band's top, an energy tells as much of that top as of the atom's charge, and a spectrum that is counted from the Fermi level would lie higher.", "The sites of Y are numbered as the structure lists them, and a value without a site is the mean over its atoms.", "The energies are the calculation's own, with no measured line to set their scale. In the supercell, the DFT code's search for a lower state of the electrons was off. Satellites, vibrations and surfaces are left out.", "The remaining notes are on the crystal's structure and ground state.", "r²SCAN+U can choose the wrong magnetic order, or give one to a crystal that really has none.", "A U can give moments to a compound with one d electron that really has none, as it does the metal SrVO₃, and VO₂, whose ions really pair."], "caution": "The crystal's structure or ground state is in some doubt; see the notes after the results.", "structure": {"cell": {"a": 15.083, "b": 6.828, "c": 10.261, "beta": 121.76}, "sites": [["Y", "8f", 0.0326, 0.2396, 0.4558], ["Y", "8f", 0.1339, 0.1418, 0.8328], ["V", "8f", 0.1856, 0.4037, 0.3102], ["O", "8f", 0.0202, 0.1036, 0.903], ["O", "8f", 0.0781, 0.515, 0.1473], ["O", "8f", 0.1115, 0.191, 0.3084], ["O", "8f", 0.194, 0.1595, 0.6675], ["O", "8f", 0.2064, 0.4299, 0.9577]], "relaxed_in": "r²SCAN+U (U = 1 eV on V)", "starting_structure": "a calculated one from the Materials Project"}, "values": {"binding_energy_from_the_valence_band_top_eV": 155.33, "binding_energy_from_the_valence_band_top_by_site_eV": {"Y1": 155.46, "Y2": 155.19}, "counted_from": "the valence band's top"}, "ground_state": {"method": "r²SCAN+U", "program": "dft", "energy_above_hull_meV_per_atom": 68, "magnetic_order": "ferromagnetic", "kind_of_order_is_decided_in_this_method": false}, "notes_on_the_results": {"notes": ["The same calculation in plain r²SCAN gives a mean of 157.94 eV. Part of that difference is the core's own, and alike in all of the element's crystals.", "The hole leaves the supercell charged. The DFT code adds 0.42 eV for its periodic images, with the electrons' permittivity of 4.3 to 4.7 that it gives in PBEsol+U.", "The remaining notes are on the crystal's structure and ground state.", "The magnetic order is undecided, since the lowest states are too close to rank with confidence.", "The gap depends on the order: in r²SCAN+U and on the same k-points, another state, with opposed spins and no net moment, has a gap that is 0.10 eV wider."]}, "run_times": {"this_property": ["HSE06 single point (32 atoms, 18 k-points, spin-polarised): 6.9 min on 16 vCPUs (AMD EPYC).", "PBEsol+U DFPT permittivity and Born charges with their ground state (32 atoms, 100 k-points, spin-polarised): 15 min on 32 vCPUs (AMD EPYC).", "pydefect, image-charge correction: 1 s on 4 vCPUs (AMD EPYC).", "HSE06 ΔSCF core-level binding energy from a ground state and a core-hole run, 2 runs (96 atoms, 6 k-points, spin-polarised): 55 min to 2.6 h each on 32 vCPUs.", "r²SCAN+U single point (32 atoms, 18 k-points, spin-polarised): 10 s on 16 vCPUs (AMD EPYC).", "r²SCAN single point (32 atoms, 18 k-points, spin-polarised): 23 s on 16 vCPUs (AMD EPYC).", "r²SCAN ΔSCF core-level binding energy from a ground state and a core-hole run, 2 runs (96 atoms, 6 k-points, spin-polarised): 2.8 to 4.0 min each on 16 vCPUs (AMD EPYC).", "Together these used 124 vCPU-hours."]}}